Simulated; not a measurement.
{"formula": "Tl2BaMo2O8", "space_group": "R-3m", "property": "band gap under pressure", "method": {"name": "r²SCAN, from cells of slightly less and more volume with the shape and atoms relaxed, at 0 K", "program": "dft", "known_error": "In our tests of r²SCAN on nine mostly stiff crystals without moments, the gap's dE/d ln V was on average 1.0 eV from the measured one and its dE/dP 7 meV per GPa, though a soft crystal's error per GPa can be many times that."}, "notes": ["The slopes leave out spin–orbit coupling, which can change them.", "The remaining notes are on the crystal's structure and ground state.", "In a wide-gap oxide of Ti, V, Nb, Ta, Mo or W, the gap in r²SCAN is typically 0 to 15% below the measured edge of absorption, by our tests."], "structure": {"cell": {"a": 6.061, "c": 22.039}, "sites": [["Tl", "6c", 0, 0, 0.1944], ["Ba", "3a", 0, 0, 0], ["Mo", "6c", 0, 0, 0.4018], ["O", "6c", 0, 0, 0.322], ["O", "18h", 0.1602, 0.8398, 0.5727]], "relaxed_in": "r²SCAN", "starting_structure": "a calculated one from the Materials Cloud three-dimensional crystals database, as copied in the data set Massive Atomic Diversity"}, "values": {"gap_slope_with_pressure_meV_per_GPa": -126, "gap_slope_with_log_volume_eV": 5.16, "least_direct_gap_slope_with_log_volume_eV": 4.2, "hydrostatic_bulk_modulus_GPa": 41.1}, "ground_state": {"method": "r²SCAN", "program": "dft", "energy_above_hull_meV_per_atom": 12, "band_gap_eV": 3.94, "band_gap_with_spin_orbit_eV": 3.86, "magnetic_order": "none"}, "notes_on_the_results": {"notes": ["With 2% less and more volume (steps of 0.02 in ln V), and the shape and atoms relaxed, the pressure changes by +0.87 and −0.77 GPa, which is a bulk modulus of 41.1 GPa. Each 1% of volume changes a by 0.42% and c by 0.16%.", "The r²SCAN gap changes by −106 meV when squeezed and by +100 meV when stretched, so dE/d ln V is 5.16 eV and dE/dP is −125.7 meV per GPa.", "The least direct gap changes by −87 meV when squeezed and by +81 meV when stretched, so its dE/d ln V is 4.20 eV and its dE/dP is −102.2 meV per GPa."]}, "run_times": {"this_property": ["r²SCAN relaxation in a fixed cell, 5 runs (13 atoms, 196 k-points): from 8 s (1 step) to 14 s (6 steps) on 16 vCPUs (AMD EPYC), summing to 51 s.", "r²SCAN single point with band energies, 3 runs (13 atoms, bands at 29 k-points): from 15 s (50 k-points) to 15 s (49 k-points) on 4 vCPUs (AMD EPYC), summing to 45 s.", "Together these used 17 vCPU-minutes."]}}